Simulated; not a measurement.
{"formula": "Ba2MnPt3Sb4", "space_group": "P-4m2", "property": "orbital make-up of the electronic states", "method": {"name": "r²SCAN+rVV10, with Löwdin's projections of the states", "program": "our DFT code", "known_error": "In our tests on 61 crystals, our DFT code and VASP agreed within 0.05 eV on a centre and 1 point on a share nine times in ten, but another choice of orbitals often changes a share by 10 to 60% of itself, and typically moves a centre by 0.1 eV, or by 0.3 for an early metal's d and 0.7 for a metal's p."}, "notes": ["Our DFT code projects the states on free atoms' orbitals, made orthogonal by Löwdin's method, and our own script averages over energy, so counts and shares are approximate.", "A shell's centre is the mean energy of the middle 80% of its filled states, over all its element's atoms, and its marks are the means around their 10% and 90% points. Its count includes its share of the bonds, so a formally empty shell has one too.", "Energies are from the Fermi level, and states are counted down to −12 eV, or −17 for Ba 5p, Sb 5s and Sb 5p. A shell may have gaps between its marks, so its centre is a mean and needn't be a level. Weight in a distant band can pull a mark far out, and the centre too.", "Densities of states are of both spins, and are converged to about 5%, except beside narrow peaks and in dips. Those at the Fermi level are averaged over about 0.1 eV, so beside a steep edge they take in its tail.", "The rest of the states lies in shells that aren't named, such as most elements' outer s, or in no orbital, as between the atoms. Most metals' empty p shells aren't projected on, so their neighbours' counts and shares take in part of that weight.", "The empty d shell of Ba is projected on for the shares, and not for the counts.", "The d shell of Ba is wide enough to take in part of the neighbours' states, so its weight at the Fermi level can be too high.", "These states are calculated without spin–orbit coupling, which would split Ba 5p, Pt 5d and Sb 5p.", "The remaining notes are on the crystal's structure and ground state.", "r²SCAN+rVV10 can give a metal moments that are too large, or that the real one lacks, and can choose the wrong order."], "caution": "The crystal's structure or ground state is in some doubt; see the notes after the results.", "structure": {"cell": {"a": 4.719, "c": 10.907}, "sites": [["Ba", "2g", 0, 0.5, 0.2503], ["Mn", "1a", 0, 0, 0], ["Pt", "1b", 0.5, 0.5, 0], ["Pt", "2g", 0, 0.5, 0.6184], ["Sb", "1c", 0.5, 0.5, 0.5], ["Sb", "1d", 0, 0, 0.5], ["Sb", "2g", 0, 0.5, 0.8683]], "relaxed_in": "r²SCAN+rVV10", "starting_structure": "a calculated one from the Alexandria database"}, "values": {"filled_shells": {"Ba 5p": {"electrons_per_atom": 6.0, "centre_eV": -13.5, "lower_mark_eV": -13.7, "upper_mark_eV": -12.4}, "Mn 3d": {"electrons_per_atom": 5.5, "centre_eV": -3.47, "lower_mark_eV": -4.5, "upper_mark_eV": -1.5}, "Pt 5d": {"electrons_per_atom": 9.2, "centre_eV": -3.4, "lower_mark_eV": -5.1, "upper_mark_eV": -1.5}, "Sb 5s": {"electrons_per_atom": 1.7, "centre_eV": -9.72, "lower_mark_eV": -11.6, "upper_mark_eV": -3.8}, "Sb 5p": {"electrons_per_atom": 3.8, "centre_eV": -3.45, "lower_mark_eV": -6.4, "upper_mark_eV": -0.7}}, "states_at_the_fermi_level_per_eV_per_atom": 0.37, "mean_states_per_eV_per_atom_in_ranges_from_the_fermi_level": {"−1.5 to 0 eV": 0.55, "−0.3 to 0 eV": 0.45, "0 to 0.3 eV": 0.27, "0 to 1.5 eV": 0.39}, "shares_at_the_fermi_level_percent": {"Sb 5p": 39, "Pt 5d": 24, "Ba 5d": 14, "Mn 3d": 9, "Sb 5s": 4, "the rest": 9}, "states_at_the_fermi_level_per_eV_per_atom_of_its_element": {"Ba 5d": 0.26, "Mn 3d": 0.35, "Pt 5d": 0.3, "Sb 5s": 0.039, "Sb 5p": 0.36}}, "ground_state": {"method": "r²SCAN+rVV10", "program": "our DFT code", "energy_above_hull_meV_per_atom": 45, "magnetic_order": "ferromagnetic", "kind_of_order_is_decided_in_this_method": false}, "notes_on_the_results": {"notes": ["Within 1.5 eV of the Fermi level the density of states, per eV and atom and averaged over about 0.1 eV, is highest (0.70) at −1.25 eV. Within 1.5 eV of the Fermi level it is lowest (0.23) at +0.35 eV.", "The remaining notes are on the crystal's structure and ground state.", "The magnetic order is undecided, since the lowest states are too close to rank with confidence."]}, "run_times": {"this_property": ["Our DFT code, r²SCAN+rVV10 single point with density of states, 2 runs (10 atoms, 256 k-points, 1,176-point k-mesh for the density of states, spin-polarised): 98 s to 1.7 min each on 16 vCPUs (AMD EPYC).", "Of these, the runs added for the analysis of the shells (methods run: r²SCAN+rVV10) used 28 vCPU-minutes.", "Of these, the runs added for the analysis of the Fermi level (methods run: r²SCAN+rVV10) used 26 vCPU-minutes.", "A calculation may also rest on runs that weren't added for it."]}}